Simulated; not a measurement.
{"material": "CdI₂ on Bi₂Te₂S", "family": "stacked monolayers of unlike semiconductors", "design": {"first": "Bi2Te2S", "second": "CdI2"}, "what": "The band offsets of one monolayer on another. The barrier for an electron is the second sheet's conduction edge less the first's, and for a hole the first's valence edge less the second's. Where a sheet's two faces are of different elements, the one named last faces the other sheet. A polar sheet's free structure may be given either way up. No sheet's stability was tested. Structures are Cartesian, in Å.", "method": "The programs are VASP 6.6.1 (our patched build r9) and our DFT code, both without spin polarisation. Each free sheet is relaxed in r²SCAN+rVV10 in VASP, within its structure type, after a rough relaxation in PBEsol. Its band edges against the vacuum are from HSE06 in VASP, plus a shift by spin–orbit coupling. Its r²SCAN edges, which are given for comparison, are also VASP's, without the coupling. For Bi₂Te₂S, the spin–orbit shift is the difference between HSE06's bands with and without the coupling, in our DFT code. That sheet's bands are then interpolated onto a finer k-mesh, with the help of r²SCAN's bands with the coupling, also from our DFT code. For CdI₂, the spin–orbit shift is from r²SCAN in VASP. A slightly strained common cell gives the spacing, the binding and the dipole that joining makes, which is added to the offsets. The stack is relaxed in r²SCAN+rVV10 in VASP, with no dipole correction. Its binding and dipole are from single points in r²SCAN+rVV10 in our DFT code, with a dipole correction and without spin–orbit coupling. The common cell stands for a twisted or incommensurate stack, on which the spacing and binding depend. The sheets' mixing of states and screening of each other are left out, as are excitons, and an alloy is one ordered cell. The check against measurements used only VASP, with spin–orbit shifts from r²SCAN, so the steps in our DFT code are untested against measurement.", "check_against_measurements": {"summary": "No barrier for electrons was scored against a measurement in this family. Five between dichalcogenides of Mo, W or Pt were missed by 0.07 eV on average (Baranowski 2017, Li 2021, Catanzaro 2023, Zhao 2024, Zhang 2025). The one that was found for another sheet, from MoS₂ into BN, is converted from two measurements for holes that disagree (Xing 2020, Huberich 2026), and the calculation is 1.3 eV under their mean. The barrier for holes failed its check, mostly through doubtful measurements that it missed by up to 2.8 eV, as from WSe₂ into SnS₂ (Zribi 2019). It was 0.4 to 0.5 eV too small into BN from three dichalcogenides (Ulstrup 2019, Sushko 2020, Magorrian 2022), and 0.4 too large from MoSe₂ into PbI₂ (Xiao 2020). From WS₂ into GaS it is 0.97 eV, against 0.58 for stoichiometric GaS and 0.92 for a sulphur-poor film (Lu 2021). The least change below is a guess from those misses. No binding energy was checked.", "properties": {"barrier for electrons": {"bar": "unchecked", "least_change_taken_as_resolved": "0.6 eV"}}, "failed": {"barrier for holes": "an error in a change of 1.12 eV, against a bar of 0.35 and 1.07 for predicting no change, mostly through three doubtful measurements among nine"}}, "first": {"name": "Bi2Te2S", "formula": "Bi2Te2S", "structure_type": "five planes, like Bi₂Te₃", "edges_against_the_facing_vacuum_eV": {"r2SCAN": {"valence": -5.664, "conduction": -4.424}, "HSE06": {"valence": -5.842, "conduction": -4.404}, "HSE06_with_spin_orbit_shift": {"valence": -5.607, "conduction": -5.032}}, "edges_in_this_cell's_zone": ["0.12 Å⁻¹ from Γ", "Γ"], "gap_eV": 0.576, "least_direct_gap_eV": 0.724, "vacuum_rise_from_far_to_facing_side_eV": 0.0, "before_relaxing": {"symbols": ["Te", "Bi", "S", "Bi", "Te"], "cell": [[4.5, 0.0, 0.0], [-2.25, 3.897114, 0.0], [0.0, 0.0, 18.231097]], "positions": [[0.0, 0.0, 7.0], [0.0, 2.598076, 8.5], [2.25, 1.299038, 9.115549], [0.0, 0.0, 9.731097], [0.0, 2.598076, 11.231097]]}, "relaxed": {"symbols": ["Te", "Bi", "S", "Bi", "Te"], "cell": [[4.242655, 0.0, 0.0], [-2.121328, 3.674247, 0.0], [0.0, 0.0, 21.050007]], "positions": [[0.0, 0.0, 7.0], [0.0, 2.449498, 8.779352], [2.121328, 1.224749, 10.525004], [-0.0, 0.0, 12.270655], [0.0, 2.449498, 14.050007]]}}, "second": {"name": "CdI2", "formula": "CdI2", "structure_type": "octahedra, like CdI₂", "edges_against_the_facing_vacuum_eV": {"r2SCAN": {"valence": -6.634, "conduction": -3.728}, "HSE06": {"valence": -6.962, "conduction": -3.538}, "HSE06_with_spin_orbit_shift": {"valence": -6.631, "conduction": -3.515}}, "edges_in_this_cell's_zone": ["Γ", "M"], "gap_eV": 3.116, "least_direct_gap_eV": 3.469, "vacuum_rise_from_far_to_facing_side_eV": 0.0, "before_relaxing": {"symbols": ["I", "Cd", "I"], "cell": [[4.0469, 0.0, 0.0], [-2.02345, 3.504718, 0.0], [0.0, 0.0, 17.193598]], "positions": [[0.0, 2.336479, 7.0], [0.0, 0.0, 8.596799], [2.02345, 1.168239, 10.193598]]}, "relaxed": {"symbols": ["I", "Cd", "I"], "cell": [[4.252142, 0.0, 0.0], [-2.126071, 3.682463, 0.0], [0.0, 0.0, 17.452875]], "positions": [[-0.0, 2.454975, 7.0], [-0.0, 0.0, 8.726437], [2.126071, 1.227488, 10.452875]]}}, "alignment": "type I, with both carriers lowest in Bi₂Te₂S", "barriers_from_first_into_second_eV": {"electron": 1.455, "hole": 1.085}, "stack": {"principal_strains": [[0.0011, 0.0011], [-0.0011, -0.0011]], "spacing_A": 3.786, "rigid_binding_meV_per_A2": 11.05, "rise_of_second_sheet_by_the_dipole_eV": -0.062, "before_relaxing": {"symbols": ["Te", "Bi", "S", "Bi", "Te", "Te", "Bi", "S", "Bi", "Te", "Te", "Bi", "S", "Bi", "Te", "Te", "Bi", "S", "Bi", "Te", "Te", "Bi", "S", "Bi", "Te", "Te", "Bi", "S", "Bi", "Te", "Te", "Bi", "S", "Bi", "Te", "I", "Cd", "I", "I", "Cd", "I", "I", "Cd", "I", "I", "Cd", "I", "I", "Cd", "I", "I", "Cd", "I", "I", "Cd", "I"], "cell": [[11.237567, 0.0, 0.0], [-5.618783, 9.732019, 0.0], [0.0, 0.0, 28.129882]], "positions": [[7.22415, 1.390288, 7.0], [4.8161, 0.926859, 8.779352], [5.618784, 3.244007, 10.525004], [7.22415, 1.390288, 12.270655], [4.8161, 0.926859, 14.050007], [6.421467, 5.561154, 7.0], [4.013417, 5.097724, 8.779352], [4.8161, 7.414872, 10.525004], [6.421467, 5.561154, 12.270655], [4.013417, 5.097724, 14.050007], [3.210734, 2.780577, 7.0], [0.802683, 2.317148, 8.779352], [1.605367, 4.634295, 10.525004], [3.210734, 2.780577, 12.270655], [0.802683, 2.317148, 14.050007], [0.0, 0.0, 7.0], [3.210734, 9.26859, 8.779352], [9.6322, 1.853719, 10.525004], [0.0, 0.0, 12.270655], [3.210734, 9.26859, 14.050007], [2.408051, 6.951442, 7.0], [0.0, 6.488013, 8.779352], [0.802684, 8.80516, 10.525004], [2.408051, 6.951442, 12.270655], [0.0, 6.488013, 14.050007], [-0.802683, 4.170865, 7.0], [8.026834, 3.707436, 8.779352], [-2.40805, 6.024584, 10.525004], [-0.802683, 4.170865, 12.270655], [8.026834, 3.707436, 14.050007], [-1.605366, 8.34173, 7.0], [-4.013416, 7.878301, 8.779352], [2.40805, 0.46343, 10.525004], [-1.605366, 8.34173, 12.270655], [-4.013416, 7.878301, 14.050007], [6.731467, 1.096859, 21.129882], [8.336834, 2.950577, 19.403445], [5.928783, 3.414006, 17.677007], [3.520734, 3.877436, 21.129882], [5.1261, 5.731154, 19.403445], [2.71805, 6.194583, 17.677007], [-2.900733, 9.43859, 21.129882], [4.323417, 1.560288, 19.403445], [1.915367, 2.023718, 17.677007], [0.310001, 6.658013, 21.129882], [1.915367, 8.51173, 19.403445], [-0.492683, 8.97516, 17.677007], [-0.492683, 2.487148, 21.129882], [1.112684, 4.340865, 19.403445], [-1.295367, 4.804294, 17.677007], [4.323418, 8.048301, 21.129882], [0.31, 0.17, 19.403445], [9.139517, 0.633429, 17.677007], [7.534151, 5.267724, 21.129882], [-2.09805, 7.121442, 19.403445], [6.731467, 7.584871, 17.677007]]}, "relaxed": {"symbols": ["Te", "Bi", "S", "Bi", "Te", "Te", "Bi", "S", "Bi", "Te", "Te", "Bi", "S", "Bi", "Te", "Te", "Bi", "S", "Bi", "Te", "Te", "Bi", "S", "Bi", "Te", "Te", "Bi", "S", "Bi", "Te", "Te", "Bi", "S", "Bi", "Te", "I", "Cd", "I", "I", "Cd", "I", "I", "Cd", "I", "I", "Cd", "I", "I", "Cd", "I", "I", "Cd", "I", "I", "Cd", "I"], "cell": [[11.237567, 0.0, 0.0], [-5.618783, 9.732019, 0.0], [0.0, 0.0, 28.293677]], "positions": [[7.224338, 1.390618, 7.000858], [4.816061, 0.925897, 8.776656], [5.618641, 3.24363, 10.527089], [7.223137, 1.391678, 12.269778], [4.813486, 0.931816, 14.054149], [6.421237, 5.561183, 7.000593], [4.012005, 5.09845, 8.777459], [4.817955, 7.411975, 10.522667], [6.420846, 5.55869, 12.267998], [4.016809, 5.095894, 14.053646], [3.210834, 2.780037, 7.000674], [0.803469, 2.317921, 8.778062], [1.606182, 4.631662, 10.519673], [3.21315, 2.780656, 12.269815], [0.793804, 2.319892, 14.044627], [-7.5e-05, -0.000116, 7.0], [3.210502, 9.268702, 8.777623], [9.629121, 1.853722, 10.523634], [-0.000448, 0.000782, 12.265058], [3.20817, 9.258859, 14.044414], [2.408129, 6.951641, 7.000834], [0.000168, 6.487429, 8.778973], [0.80503, 8.807564, 10.522146], [2.407421, 6.95211, 12.271416], [0.001782, 6.489016, 14.05767], [-0.802637, 4.170832, 7.000929], [8.027724, 3.707992, 8.776774], [-2.410111, 6.025841, 10.521474], [-0.803114, 4.170289, 12.271925], [8.029312, 3.706372, 14.056672], [-1.605525, 8.341827, 7.000783], [-4.013592, 7.877755, 8.778019], [2.408549, 0.465238, 10.52345], [-1.604663, 8.341784, 12.268896], [-4.006949, 7.882168, 14.033253], [6.73026, 1.096328, 21.290928], [8.336502, 2.95127, 19.56383], [5.926151, 3.413016, 17.824578], [3.520671, 3.879382, 21.292433], [5.126083, 5.728865, 19.566167], [2.713093, 6.200525, 17.829883], [-2.899975, 9.437795, 21.293278], [4.322668, 1.561407, 19.564439], [1.926913, 2.020528, 17.841211], [0.309717, 6.657197, 21.293554], [1.915153, 8.510814, 19.565487], [-0.4925, 8.969057, 17.830024], [-0.491121, 2.488301, 21.293111], [1.111653, 4.342637, 19.565762], [-1.294396, 4.801966, 17.82637], [4.321945, 8.048698, 21.293677], [0.309056, 0.170543, 19.569621], [9.142902, 0.644887, 17.841359], [7.535201, 5.266353, 21.292167], [-2.095571, 7.121072, 19.566759], [6.723231, 7.580064, 17.855305]]}}, "run_times": ["HSE06 bands of a free sheet in our DFT code, on 12×12 k-points (5 atoms): 15 s on 16 vCPUs (AMD EPYC).", "HSE06 bands of a free sheet with spin–orbit coupling in our DFT code, on 12×12 k-points (5 atoms): 1,096 s on 16 vCPUs (Intel Xeon).", "r²SCAN bands of a free sheet with spin–orbit coupling in our DFT code, on 24×24 k-points (5 atoms): 25 s on 16 vCPUs (Intel Xeon).", "single point in r²SCAN+rVV10, in our DFT code, 3 runs (21 to 56 atoms): 22 to 52 s each on 8 vCPUs (AMD EPYC, Intel Xeon)."]}